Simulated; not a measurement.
{"formula": "K2CeMgS4", "space_group": "P2/m", "property": "band gap", "method": {"name": "HSE06, without phonons or spin–orbit coupling, but for the values that name the coupling", "program": "our DFT code", "known_error": "In our three tests on gaps that end in an empty f level, HSE06 without spin–orbit coupling lay 0 to 1.1 eV above the measured optical gap."}, "notes": ["The change that spin–orbit coupling makes to the gap is from HSE06 made self-consistent with it.", "Coordinates of k are in the reciprocal axes of the conventional cell.", "The remaining notes are on the crystal's structure and ground state.", "r²SCAN leaves the 4f electron of trivalent Ce at the Fermi level, which can make an insulator a metal. A partly filled 4f shell has several states in r²SCAN, and a calculation can end in one that is up to 0.1 eV per atom above the lowest."], "caution": "The crystal's structure or ground state is in some doubt; see the notes after the results.", "values": {"band_gap_eV": 2.31, "gap_type": "indirect", "valence_top_at": "Γ", "conduction_bottom_at": "zone-boundary point k = (0.5, 0.5, 0)", "least_direct_gap_eV": 2.52, "least_direct_gap_at": "zone-boundary point k = (0, 0.5, 0.5)", "band_gap_with_spin_orbit_eV": 2.2, "least_direct_gap_with_spin_orbit_eV": 2.4}, "structure": {"cell": {"a": 6.745, "b": 4.045, "c": 7.61, "beta": 107.85}, "sites": [["K", "1a", 0, 0, 0], ["K", "1e", 0.5, 0.5, 0], ["Ce", "1f", 0, 0.5, 0.5], ["Mg", "1g", 0.5, 0, 0.5], ["S", "2m", 0.2396, 0, 0.7036], ["S", "2n", 0.2703, 0.5, 0.3043]], "relaxed_in": "r²SCAN+rVV10", "starting_structure": "a calculated one from the Alexandria database"}, "ground_state": {"method": "r²SCAN+rVV10", "program": "our DFT code", "energy_above_hull_meV_per_atom": 32, "band_gap_eV": 1.35, "magnetic_order": "none"}, "repeats": [{"of": "relaxation and ground state", "report": ["VASP relaxed K₂CeMgS₄ again in r²SCAN+rVV10, from our DFT code's structure but with its own starting spins, with VASP's own PAW files and energies of the elements. Our DFT code's values are in brackets.", "It has space group P2/m, with a = 6.739 Å (6.745 Å), b = 4.045 Å (4.045 Å), c = 7.605 Å (7.610 Å), β = 107.84° (107.85°), and no atom shifted by more than 0.005 Å within the cell.", "Formation energy: −1.784 eV per atom (−1.778).", "Volume: 24.67 Å³ per atom (24.71).", "Gap in HSE06: 2.29 eV (2.31).", "Gap in r²SCAN+rVV10: 1.33 eV (1.35).", "For the gap, VASP ran HSE06 on a coarse k-mesh. Its gap is corrected by the change in our DFT code's from that mesh to the ground state's, which is under 0.01 eV."], "run_times": {"this_calculation": ["The learned potential PET-OMat, finite-difference Hessian to precondition DFT's relaxation (8 atoms): 14 s on 4 vCPUs (AMD EPYC).", "Our DFT code, HSE06 single point with band energies (8 atoms, 12 k-points, bands at 3 k-points): 21 s on 16 vCPUs (Intel Xeon)."]}}, {"of": "HSE06 with spin–orbit coupling", "report": ["VASP repeated HSE06 on the ground state's structure, at the same band edges and without spin–orbit coupling, and found a gap of 2.30 eV. It ran on a coarse k-mesh. Its gap is corrected by the change in our DFT code's from that mesh to a finer one, which is under 0.01 eV and is included in that figure. In VASP's own runs at those band edges, the coupling moves the gap by −0.12 eV, to 2.17 eV."], "run_times": {"this_calculation": ["Our DFT code, HSE06 single point with band energies (8 atoms, 12 k-points, bands at 3 k-points): 21 s on 16 vCPUs (Intel Xeon)."]}}], "notes_on_the_results": {"notes": ["The remaining notes are on the crystal's structure and ground state.", "Its Ce comes out tetravalent, with no moment, which is doubtful in a compound without N, O, F or Cl: in our tests Ce was trivalent in all 30 such compounds that had a gap and a measured structure, though most of their formulas ask for that. So the real crystal, if it exists, may have moments on Ce, and then a narrower gap or none, whatever the method's usual error."]}, "run_times": {"this_property": ["Our DFT code, HSE06 single point with band energies, 2 runs (8 atoms): 90 s (50 k-points, bands at 7 k-points) and 2.3 min (80 k-points, bands at 5 k-points) on 16 vCPUs (Intel Xeon).", "Our DFT code, r²SCAN+SOC single point with band energies (8 atoms, 32 k-points, with a search for the band edges over many further k-points): 10 s on 16 vCPUs (Intel Xeon).", "Our DFT code, HSE06+SOC single point with band energies (8 atoms, 50 k-points, bands at 2 k-points): 5.6 min on 16 vCPUs (Intel Xeon).", "Our DFT code, r²SCAN single point, 2 runs (8 atoms): 7 s (50 k-points) and 8 s (200 k-points) on 4 vCPUs.", "Our DFT code, r²SCAN single point with band energies, 2 runs (8 atoms, 50 k-points): 8 s (bands at 116 k-points) and 10 s (bands at 35 k-points) on 4 vCPUs.", "Together these used 2.6 vCPU-hours."]}}